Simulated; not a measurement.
{"formula": "PbZr3O4F6", "space_group": "Fm-3m", "property": "refractive index and optical absorption", "method": {"name": "r²SCAN with spin–orbit coupling, by independent particles, with the shift that would give HSE06's gap without the coupling, and without excitons, local fields or phonons", "program": "dft", "known_error": "In our tests it missed 15 measured gaps of compounds of Tl, Pb or Bi by 0.4 eV on average, mostly too low, and eight refractive indices were 4% too high."}, "notes": ["Each transition is smeared by 0.1 eV, which limits how well an onset is placed.", "In our tests on five halides of Tl or Pb, HSE06's gap with the coupling was 0.4 to 1.0 eV narrower than the measured one.", "The remaining notes are on the crystal's structure and ground state.", "The gap in r²SCAN is typically 20 to 30% too narrow, by our tests.", "With spin–orbit coupling a gap in r²SCAN is usually too narrow, so it needn't be nearer the real one than the gap without."], "structure": {"cell": {"a": 10.947}, "sites": [["Pb", "8c", 0.25, 0.25, 0.25], ["Zr", "24e", 0.2769, 0, 0], ["O", "32f", 0.3841, 0.3841, 0.3841], ["F", "48h", 0, 0.164, 0.164]], "relaxed_in": "r²SCAN", "starting_structure": "a calculated one from the Materials Project"}, "values": {"refractive_index_at_long_wavelengths": 1.97, "electronic_permittivity": 3.89, "refractive_index_at_589_nm": 2.01, "abbe_number": 37, "onset_of_direct_absorption_at_1_per_μm_eV": 4.78, "onset_above_band_gap_eV": 0.91, "onset_of_direct_absorption_at_10_per_μm_eV": 5.09, "direct_absorption_at_589_nm_per_μm": 0, "efficiency_of_an_ideal_solar_cell_0.5_μm_thick_by_direct_absorption_percent": 0.0}, "ground_state": {"method": "r²SCAN", "program": "dft", "energy_above_hull_meV_per_atom": 0, "magnetic_order": "none"}, "notes_on_the_results": {"notes": ["Every transition is moved up by 0.96 eV, which without the coupling would make the least direct gap 4.88 eV, as in HSE06. The coupling narrows r²SCAN's least direct gap by 0.31 eV, to 3.61 eV, which the shift makes 4.57 eV. It narrows r²SCAN's band gap by 0.24 eV, and the same change turns the 4.10 eV in HSE06 into 3.86 eV.", "Up to 12 eV, the mean ε₂, smoothed by 0.1 eV, has peaks of 1.4 at 5.4 eV and 7.9 at 9.4 eV.", "Without the coupling, by the same functional and shift, absorption would reach 1 per μm at 4.99 eV, which is 0.89 eV above its band gap of 4.10 eV; the index at 589 nm would be 1.99; the Abbe number would be 40.9; a film's efficiency would be 0.0%."]}, "run_times": {"this_property": ["HSE06 single point with band energies (28 atoms, 16 k-points, bands at 2 k-points): 21 s on 16 vCPUs (AMD EPYC).", "r²SCAN+SOC single point with band energies (28 atoms, 3×3×3 k-mesh, with a search for the band edges over many further k-points): 12 s on 16 vCPUs (AMD EPYC).", "r²SCAN+SOC single point with independent-particle optics (28 atoms, 4×4×4 k-mesh, 20×20×20 k-mesh for the optics, 442 bands): 15 min on 16 vCPUs (AMD EPYC).", "r²SCAN single point with independent-particle optics (28 atoms, 4×4×4 k-mesh, 20×20×20 k-mesh for the optics, 221 bands): 87 s on 16 vCPUs (AMD EPYC).", "r²SCAN single point with independent-particle optics (28 atoms, 4×4×4 k-mesh, 221 bands, k·p interpolation between the k-points): 48 s on 4 vCPUs (AMD EPYC).", "Together these used 4.7 vCPU-hours."]}}